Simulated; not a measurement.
{"formula": "Mg5Pd4Sn", "space_group": "P4/mmm", "property": "optical response and colour of a metal", "method": {"name": "r²SCAN", "program": "dft", "known_error": "In our tests on 21 metals, its reflectance near 633 nm missed the measured one by 4 percentage points in the median, but by 19 to 28 in copper, TiN and AuAl₂, and in an earlier test by 38 in VN."}, "notes": ["The spectrum is that of independent particles, without local fields or spin–orbit coupling. The free electrons' damping isn't calculated, but taken as 0.1 eV. The transitions between bands are smeared by 0.1 eV, and their lifetimes, which would smooth peaks and dips, are left out.", "A reflectance is a flat surface's at normal incidence, and the colour is that of its mirror reflection in daylight. They and ε are means over polarisations. The film is free-standing and has that mean ε, and the sunlight is AM1.5G. The sphere is far smaller than the wavelength, and a value for a range is a mean over photon energy.", "The lowest plasmon is taken as the first energy at which ε₁ rises through zero with an ε₂ under 2, or under 5 if that zero is sharp. The strongest peak of energy loss can lie far higher. Over 8 eV ε₁ often grazes zero, so the plasmon can be many eV wide, and another zero could have counted. Its energy hasn't been tested against measurement."], "values": {"unscreened_plasma_energy_of_free_electrons_eV": 6.43, "least_unscreened_plasma_energy_over_polarisations_eV": 5.69, "polarisation_of_plasmon_and_onset": "across c", "lowest_plasmon_eV": 8.38, "interband_onset_eV": null, "reflectance_percent": {"450 nm": 66, "550 nm": 73, "633 nm": 78, "650 nm": 78}, "permittivity_at_633_nm": {"ε1": -17, "ε2": 11}, "interband_ε2": {"0.5 eV": 89, "0.75 eV": 49, "1 eV": 48, "1.25 eV": 28, "1.5 eV": 16, "2 eV": 11, "3 eV": 5.9, "5 eV": 4.0}, "plasmonic_quality_−ε1/ε2_at_633_nm": 1.4, "colour_CIELAB": {"L*": 89, "a*": 1, "b*": 6, "C*": 6}, "sunlight_absorbed_by_an_opaque_piece_percent": 22, "daylight_through_a_10_nm_film_percent": 33, "width_of_hyperbolic_range_eV": 0.0, "absorption_of_a_small_sphere_in_water_um2_per_um3": {"400 to 700 nm": 23, "700 to 1350 nm": 2.4}, "mean_interband_ε2_from_800_to_2500_nm": 42}, "structure": {"cell": {"a": 3.127, "c": 17.622}, "sites": [["Mg", "1a", 0, 0, 0], ["Mg", "2g", 0, 0, 0.1819], ["Mg", "2g", 0, 0, 0.3646], ["Pd", "2h", 0.5, 0.5, 0.0902], ["Pd", "2h", 0.5, 0.5, 0.2739], ["Sn", "1d", 0.5, 0.5, 0.5]], "relaxed_in": "r²SCAN", "starting_structure": "a calculated one from the Alexandria database"}, "ground_state": {"method": "r²SCAN", "program": "dft", "energy_above_hull_meV_per_atom": 23, "magnetic_order": "none"}, "notes_on_the_results": {"notes": ["The free electrons' plasma energy is 6.43 eV (6.8 across c and 5.7 along c). The plasmon is given for light polarised across c, where the crystal conducts best. With the transitions between bands, the lowest plasmon lies at 8.38 eV, where that polarisation's ε₁ rises through zero and ε₂, with the free electrons' part, is 1.8.", "Up to 8 eV, the mean ε₂ of the transitions between bands has a local peak of 7.1 at 3.8 eV. For light polarised across c, the ε₂ of the transitions between bands is already over 1 at 0.3 eV, the lowest energy that is looked at, so no onset is given. A clear window, in which it stays under 1 just above the plasmon, is looked for only where the plasmon lies under 5 eV.", "At 633 nm, depending on the polarisation, it reflects 79% across c and 75% along c, a contrast of 4 points.", "The absorption of a small sphere of it in water has no strong, clear peak between 0.5 and 5 eV, but rises to 132 μm² per μm³ by 5 eV. The sphere's plasmon needs ε₁ near −3.5 and a small ε₂."]}, "run_times": {"this_property": ["r²SCAN single point with independent-particle optics (10 atoms, 392 k-points, 143 bands, k·p interpolation between the k-points): 1.8 min on 4 vCPUs (AMD EPYC)."]}}